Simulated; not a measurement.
{"subject": "A step of wet etching: the Si–Si bond of SiH₂–Si on an edge of a ten-atom cage cut from silicon and capped with H, as on a (100) face, attacked in water by HF, with 3 further water molecules", "context": "The cluster is a free molecule that stands for one site of silicon, with no lattice to hold it. The etchant is met in dilute HF. Clusters and etchants are crossed systematically, so this needn't be a workable etch, and one step's rate isn't a film's etch rate.", "cluster_smiles": "[SiH2]1[SiH]2[SiH2][SiH]3[SiH2][SiH]1[SiH2][SiH:2]([SiH2]2)[SiH2:1]3", "etchant_smiles": "[FH:3]", "numbered_atoms": "1 is the centre, 2 leaves it, and 3 or an atom like it attacks. Protons on N, O, S and halogens are free to move, so the names are of the starting forms.", "total_charge": 0, "method": {"search": "A learned potential (OrbMol-v2), with a correction for the solvent that we fitted to DFT, searched at random for the complexes, intermediates and saddles, with protons passing directly or by way of the other molecules. It kept only paths on which the named etchant breaks the named bond, though a water may bind the centre too, and which leave the cluster's other bonds whole. So an attack by another of the molecules, on another bond or on a capping group may be faster. Most of that search ran on a quicker network that we taught to copy the potential, which then refined the lowest. All structures are closed shells, so no path by way of radicals, or of the solid's own electrons and holes, was searched.", "structures_and_vibrations": "B3LYP-D4 in PySCF, in a C-PCM continuum of water with SMD's radii (but at least 2 Å for metals), then converged the lowest candidates, followed each saddle downhill to both its ends by relaxations in short steps, and gave the vibrations, by differences of its forces. Its basis is def2-SVP on H to F, and def2-TZVP on heavier atoms without the main groups' f functions, with diffuse functions on N, chalcogens and halogens. Every structure, vibration and energy here is from DFT or beyond. ", "energies": "Final energies are single points by PySCF, in the def2-TZVPD basis with density fitting, in SMD's continuum of water at 25 °C, with SMD18's radii for Br and I and at least 2 Å for each metal. Elements past Kr have def2's scalar-relativistic core potentials, and there is no other relativity, no spin–orbit coupling and no counterpoise correction. The second continuum is C-PCM, with 1.2 times the van der Waals radii (1.32 Å for H, and at least 2.4 Å for metals) and no surface tensions. The values in a vacuum are on the same structures. There most ions with two or more negative charges don't bind their last electrons, which only the basis holds in. CCSD(T) is a composite estimate of its basis limit in a vacuum, with ωB97M-V's solvation energy added: Hartree–Fock in quadruple zeta, MP2's correlation extrapolated from triple and quadruple zeta (both by PySCF), and Psi4's DLPNO-CCSD(T) less its local MP2 in triple zeta, with its normal cut-offs, but for a tight one on pairs and looser ones on triples. The bases are jun-cc-pV(n+d)Z for H, B to F and Al to Cl, cc-pwCVnZ for the d block, and aug-cc-pwCVnZ less its highest diffuse shell for the heavier p block, with core potentials from Cu on. The d block's outer cores and the heavier p block's d shells are correlated, and other cores are frozen. On 14 small reactions of ours, the local approximation was 0.014 eV (0.6% of their mean size) from canonical CCSD(T) on average, and at most 0.04 eV (3%), and bound every complex a little too weakly.", "charges_and_bond_orders": "Charges, Wiberg's bond orders (both in intrinsic atomic orbitals) and frontier levels are ωB97M-V's in SMD. Atoms are numbered by their lines in that point's own structure, and angles are in degrees.", "free_energies": "A free energy adds to each method's energy the zero-point and thermal terms of a rigid rotor and harmonic oscillator, with Grimme's free-rotor entropy for soft modes, at 1 mol/L. Each state is the lowest arrangement that was found for it, with no symmetry number or entropy of conformers, so values are for one bond. Changes of conformer and of hydrogen bonds, the moves of protons away from an intermediate's centre or within the reactants' and products' complexes, and a metal's uptake of water are all taken to be fast.", "barriers_and_rates": "The barrier is the largest rise in free energy along the path, from the separate reactants, their complex, or any intermediate that is reached before that rise's top. B3LYP-D4, with estimated thermal terms, judges which minima off the path are so reached. But where such a minimum seemed deep enough to raise the barrier, and its way in lay within about 30 kJ/mol of that top, ωB97M-V at 25 °C settles it for all methods. Every method's barrier is along the path that is lowest by ωB97M-V, which needn't be its own lowest. Rates are Eyring's, with no tunnelling or recrossing. The continuum is that of pure water at 25 °C at every temperature, which is a rough stand-in for a hot or concentrated bath, and its own entropy is counted in the energy. Bringing molecules together costs a gas's entropy here, so a barrier from the separate reactants probably grows too fast with temperature, by roughly 15 kJ/mol in 100 K, and these rates give no reliable activation energy."}, "known_errors": "These calculations missed their check against measurements, in every method. On 31 measured rates of molecules in water, ωB97M-V's barriers are 13 kJ/mol (17%) off on average, which is over a hundredfold in rate. It orders 49 of 53 clearly different pairs of molecules' rates rightly, but its differences are about as far off as the measured ones are large. Against 19 etch rates of Si, Ge and their compounds, each taken as one site's barrier, it's 27 kJ/mol (30%) off, and orders only 16 of 21 clear pairs rightly, so it doesn't predict selectivities. Its 22 activation energies are 30 kJ/mol (51%) too low on average. No molecule tested an oxidation, fluoride's attack on Si, or any bond of Si or Ge but Si–O, and nothing tested HfO₂, ZrO₂, a low-k film or any III–V compound but AlN. For Si–Si and Si–H bonds, ωB97M-V's barriers are 4 kJ/mol (5%) off on average against five etch rates of silicon, in baths with no oxidant. In our own tests, three new searches in place of the one, with an earlier and less thorough way of following them up, moved 102 barriers by 4 kJ/mol (6%) on average, 13 of them by over 10, and by at most 26. Converging and vibrating the structures again in a triple-zeta basis on every atom moved 21 smaller cases' barriers by 1.2 kJ/mol (1.4%) on average, and by at most 4. The forces leave out the grid's response. Adding it, on a finer grid, moved 34 structures' free energies by 0.3 kJ/mol on average (0.4% of a typical barrier), and by at most 3.", "separate_reactants": {"about": "The zero of every level is the cluster alone at 1 mol/L, and the etchant together with its waters at 1 mol/L, each in the continuum.", "cluster": {"centre": "Si10", "centre's_charge": 0.24, "centre's_neighbours": [{"atoms": "Si10–Si8", "group": "SiH(Si)(Si), which leaves", "length_ang": 2.347, "bond_order": 0.99, "charge": 0.03}, {"atoms": "Si10–Si4", "group": "SiH(Si)(Si)", "length_ang": 2.348, "bond_order": 0.99, "charge": 0.03, "angle_from_the_leaving_atom": 110}, {"atoms": "Si10–H25", "group": "H", "length_ang": 1.49, "bond_order": 0.96, "charge": -0.1, "angle_from_the_leaving_atom": 110}, {"atoms": "Si10–H26", "group": "H", "length_ang": 1.49, "bond_order": 0.96, "charge": -0.1, "angle_from_the_leaving_atom": 110}], "highest_filled_eV": -9.508, "lowest_empty_eV": 0.382}, "etchant_with_its_waters": {"molecules": "HF + 3 H₂O", "highest_filled_eV": -11.694}}, "mechanism": "associative: the centre takes a new group, and the bond breaks afterwards", "lowest_path_found": [{"point": "the reactants' complex", "molecules": "Si₁₀H₁₆ + HF + 3 H₂O", "free_energy_at_25_C_kJ_per_mol": {"ωB97M-V": 26.7, "PBE0-D3(BJ)": 25.0, "r²SCAN-D4": 27.2, "LC-ωPBE-D3(BJ)": 25.1, "ωB97M-V in C-PCM": 34.8}, "energy_without_thermal_terms_by_ωB97M-V_kJ_per_mol": -20.4, "centre": "Si10", "centre's_charge": 0.25, "centre's_neighbours": [{"atoms": "Si10–Si8", "group": "SiH(Si)(Si), which leaves", "length_ang": 2.348, "bond_order": 0.99, "charge": 0.03}, {"atoms": "Si10–Si4", "group": "SiH(Si)(Si)", "length_ang": 2.348, "bond_order": 0.99, "charge": 0.02, "angle_from_the_leaving_atom": 110}, {"atoms": "Si10–H29", "group": "H", "length_ang": 1.49, "bond_order": 0.96, "charge": -0.1, "angle_from_the_leaving_atom": 110}, {"atoms": "Si10–H30", "group": "H", "length_ang": 1.49, "bond_order": 0.96, "charge": -0.1, "angle_from_the_leaving_atom": 110}]}, {"point": "saddle 1", "what": "Between the two ends of its descents, Si10–F11 forms, H31 moves from F11 to O13 and H35 moves from O13 to O14.", "unstable_mode_per_cm": "447i", "that_mode_mostly_changes": ["O13–H35", "O14–H35"], "free_energy_at_25_C_kJ_per_mol": {"ωB97M-V": 75.0, "PBE0-D3(BJ)": 72.2, "r²SCAN-D4": 69.7, "LC-ωPBE-D3(BJ)": 79.6, "ωB97M-V in C-PCM": 91.2}, "energy_without_thermal_terms_by_ωB97M-V_kJ_per_mol": 23.9, "note": "By ωB97M-V, with the thermal terms, it lies under a neighbouring minimum, and so is no barrier from that side.", "centre": "Si10", "centre's_charge": 0.54, "centre's_neighbours": [{"atoms": "Si10–Si8", "group": "SiH(Si)(Si), which leaves", "length_ang": 2.465, "bond_order": 0.8, "charge": -0.09}, {"atoms": "Si10–Si4", "group": "SiH(Si)(Si)", "length_ang": 2.355, "bond_order": 0.95, "charge": 0.0, "angle_from_the_leaving_atom": 98}, {"atoms": "Si10–F11", "group": "F", "length_ang": 1.924, "bond_order": 0.27, "charge": -0.66, "hydrogen_bonds_accepted": 1, "angle_from_the_leaving_atom": 173}, {"atoms": "Si10–H29", "group": "H", "length_ang": 1.49, "bond_order": 0.91, "charge": -0.15, "angle_from_the_leaving_atom": 91}, {"atoms": "Si10–H30", "group": "H", "length_ang": 1.495, "bond_order": 0.88, "charge": -0.17, "angle_from_the_leaving_atom": 90}], "other_changing_bonds": [{"atoms": "F11–H31", "length_ang": 1.505, "bond_order": 0.16}, {"atoms": "O13–H35", "length_ang": 1.232, "bond_order": 0.4}, {"atoms": "O14–H35", "length_ang": 1.184, "bond_order": 0.44}]}, {"point": "intermediate 1", "what": "an adduct", "molecules": "Si₁₀H₁₆F⁻ + H₃O⁺ + 2 H₂O", "free_energy_at_25_C_kJ_per_mol": {"ωB97M-V": 77.5, "PBE0-D3(BJ)": 75.9, "r²SCAN-D4": 73.5, "LC-ωPBE-D3(BJ)": 84.2, "ωB97M-V in C-PCM": 93.7}, "energy_without_thermal_terms_by_ωB97M-V_kJ_per_mol": 24.4, "centre": "Si10", "centre's_charge": 0.57, "centre's_neighbours": [{"atoms": "Si10–Si8", "group": "SiH(Si)(Si), which leaves", "length_ang": 2.478, "bond_order": 0.79, "charge": -0.09}, {"atoms": "Si10–Si4", "group": "SiH(Si)(Si)", "length_ang": 2.356, "bond_order": 0.95, "charge": -0.0, "angle_from_the_leaving_atom": 98}, {"atoms": "Si10–F11", "group": "F", "length_ang": 1.878, "bond_order": 0.29, "charge": -0.66, "hydrogen_bonds_accepted": 1, "angle_from_the_leaving_atom": 173}, {"atoms": "Si10–H29", "group": "H", "length_ang": 1.498, "bond_order": 0.87, "charge": -0.18, "angle_from_the_leaving_atom": 89}, {"atoms": "Si10–H30", "group": "H", "length_ang": 1.491, "bond_order": 0.91, "charge": -0.15, "angle_from_the_leaving_atom": 90}]}, {"point": "held point 1", "what": "No clearly lower saddle was found for this part, in which Si10–Si8 breaks. So B3LYP-D4 held that bond at a series of lengths, and relaxed each structure from its neighbour, starting from an arrangement that the learned potential had searched for. This is that scan's highest point.", "scan's_lengths_ang": [2.48, 2.49, 2.64, 2.8, 2.97], "scan's_B3LYP-D4_energies_above_a_minimum_with_the_bond_whole_kJ_per_mol": [2.5, 2.5, 5.8, 9.9, 21.6], "free_energy_at_25_C_kJ_per_mol": {"ωB97M-V": 94.0, "PBE0-D3(BJ)": 97.1, "r²SCAN-D4": 97.6, "LC-ωPBE-D3(BJ)": 108.0, "ωB97M-V in C-PCM": 116.4}, "energy_without_thermal_terms_by_ωB97M-V_kJ_per_mol": 37.0, "centre": "Si10", "centre's_charge": 0.79, "centre's_neighbours": [{"atoms": "Si10–Si8", "group": "SiH(Si)(Si), which leaves", "length_ang": 2.969, "bond_order": 0.37, "charge": -0.34}, {"atoms": "Si10–Si4", "group": "SiH(Si)(Si)", "length_ang": 2.345, "bond_order": 0.96, "charge": -0.01, "angle_from_the_leaving_atom": 87}, {"atoms": "Si10–F11", "group": "F", "length_ang": 1.697, "bond_order": 0.48, "charge": -0.65, "hydrogen_bonds_accepted": 0, "angle_from_the_leaving_atom": 172}, {"atoms": "Si10–H29", "group": "H", "length_ang": 1.48, "bond_order": 0.9, "charge": -0.16, "angle_from_the_leaving_atom": 73}, {"atoms": "Si10–H30", "group": "H", "length_ang": 1.478, "bond_order": 0.91, "charge": -0.16, "angle_from_the_leaving_atom": 83}]}, {"point": "intermediate 2", "what": "an intermediate with the bond broken and a new group on the centre", "molecules": "Si₁₀H₁₆F⁻ + H₃O⁺ + 2 H₂O", "free_energy_at_25_C_kJ_per_mol": {"ωB97M-V": 92.6, "PBE0-D3(BJ)": 96.0, "r²SCAN-D4": 96.5, "LC-ωPBE-D3(BJ)": 107.2, "ωB97M-V in C-PCM": 113.8}, "energy_without_thermal_terms_by_ωB97M-V_kJ_per_mol": 38.7, "centre": "Si10", "centre's_charge": 0.79, "centre's_neighbours": [{"atoms": "Si10–Si8", "group": "SiH(Si)(Si), which leaves", "length_ang": 2.979, "bond_order": 0.36, "charge": -0.34}, {"atoms": "Si10–Si4", "group": "SiH(Si)(Si)", "length_ang": 2.344, "bond_order": 0.96, "charge": -0.01, "angle_from_the_leaving_atom": 87}, {"atoms": "Si10–F11", "group": "F", "length_ang": 1.696, "bond_order": 0.48, "charge": -0.65, "hydrogen_bonds_accepted": 0, "angle_from_the_leaving_atom": 171}, {"atoms": "Si10–H29", "group": "H", "length_ang": 1.478, "bond_order": 0.91, "charge": -0.16, "angle_from_the_leaving_atom": 83}, {"atoms": "Si10–H30", "group": "H", "length_ang": 1.48, "bond_order": 0.9, "charge": -0.16, "angle_from_the_leaving_atom": 73}]}, {"point": "saddle 2", "what": "Between the two ends of its descents, H33 moves from O12 to Si8.", "unstable_mode_per_cm": "536i", "that_mode_mostly_changes": ["O12–H33", "Si8–H33"], "free_energy_at_25_C_kJ_per_mol": {"ωB97M-V": 90.2, "PBE0-D3(BJ)": 94.0, "r²SCAN-D4": 88.9, "LC-ωPBE-D3(BJ)": 106.4, "ωB97M-V in C-PCM": 99.4}, "energy_without_thermal_terms_by_ωB97M-V_kJ_per_mol": 51.8, "note": "By ωB97M-V, with the thermal terms, it lies under a neighbouring minimum, and so is no barrier from that side.", "centre": "Si10", "centre's_charge": 0.9, "centre's_neighbours": [{"atoms": "Si10–Si8", "group": "SiH(Si)(Si), which leaves", "length_ang": 3.574, "bond_order": 0.05, "charge": -0.21}, {"atoms": "Si10–Si4", "group": "SiH(Si)(Si)", "length_ang": 2.351, "bond_order": 0.96, "charge": -0.01, "angle_from_the_leaving_atom": 88}, {"atoms": "Si10–F11", "group": "F", "length_ang": 1.656, "bond_order": 0.57, "charge": -0.61, "hydrogen_bonds_accepted": 0, "angle_from_the_leaving_atom": 165}, {"atoms": "Si10–H29", "group": "H", "length_ang": 1.482, "bond_order": 0.92, "charge": -0.16, "angle_from_the_leaving_atom": 75}, {"atoms": "Si10–H30", "group": "H", "length_ang": 1.481, "bond_order": 0.92, "charge": -0.16, "angle_from_the_leaving_atom": 64}], "other_changing_bonds": [{"atoms": "Si8–H33", "length_ang": 1.921, "bond_order": 0.43}, {"atoms": "O12–H33", "length_ang": 1.168, "bond_order": 0.47}]}, {"point": "the products' complex", "molecules": "Si₁₀H₁₇F + 3 H₂O", "free_energy_at_25_C_kJ_per_mol": {"ωB97M-V": -29.7, "PBE0-D3(BJ)": 0.8, "r²SCAN-D4": -11.7, "LC-ωPBE-D3(BJ)": -9.6, "ωB97M-V in C-PCM": -21.7}, "energy_without_thermal_terms_by_ωB97M-V_kJ_per_mol": -76.7, "centre": "Si10", "centre's_charge": 0.92, "centre's_neighbours": [{"atoms": "Si10–Si8", "group": "SiH₂(Si)(Si), which leaves", "length_ang": 4.369, "bond_order": 0, "charge": 0.22}, {"atoms": "Si10–Si4", "group": "SiH(Si)(Si)", "length_ang": 2.345, "bond_order": 0.96, "charge": 0.0}, {"atoms": "Si10–F11", "group": "F", "length_ang": 1.669, "bond_order": 0.54, "charge": -0.62, "hydrogen_bonds_accepted": 0}, {"atoms": "Si10–H29", "group": "H", "length_ang": 1.48, "bond_order": 0.92, "charge": -0.15}, {"atoms": "Si10–H30", "group": "H", "length_ang": 1.475, "bond_order": 0.92, "charge": -0.17}]}], "barrier": {"at_25_C_kJ_per_mol": {"ωB97M-V": 94.0, "PBE0-D3(BJ)": 97.1, "r²SCAN-D4": 97.6, "LC-ωPBE-D3(BJ)": 108.0, "ωB97M-V in C-PCM": 116.4}, "range_over_the_methods_kJ_per_mol": 22.4, "that_range_as_percent_of_ωB97M-V's_barrier": 24, "by_ωB97M-V_it_runs": "from the separate reactants to held point 1", "its_parts_by_ωB97M-V_kJ_per_mol": {"energy_in_a_vacuum": 103.0, "the_continuum": -66.0, "zero_point_energy": 6.0, "thermal_enthalpy": 1.7, "minus_T_times_entropy": 49.3}, "the_same_rise_by_the_structures'_B3LYP-D4_kJ_per_mol": 122.7}, "rates": [{"celsius": 25, "barrier_by_ωB97M-V_kJ_per_mol": 94.0, "log10_of_the_rate_per_second_with_1_mol_per_L_of_etchant": {"ωB97M-V": -3.7, "PBE0-D3(BJ)": -4.2, "r²SCAN-D4": -4.3, "LC-ωPBE-D3(BJ)": -6.1, "ωB97M-V in C-PCM": -7.6}, "log10_of_the_dilute_rate_constant_from_the_separate_reactants_by_ωB97M-V_L_per_mol_s": -3.7}, {"celsius": 80, "barrier_by_ωB97M-V_kJ_per_mol": 103.8, "log10_of_the_rate_per_second_with_1_mol_per_L_of_etchant": {"ωB97M-V": -2.5, "PBE0-D3(BJ)": -2.9, "r²SCAN-D4": -3.0, "LC-ωPBE-D3(BJ)": -4.6, "ωB97M-V in C-PCM": -5.8}}], "net_reaction": {"about": "That bond's reaction with the neutral reagent, between separate molecules in the continuum with no explicit water, each at 1 mol/L but for water, which is pure. Against eight measured equilibria, ωB97M-V's net reactions are 28 kJ/mol (109%) too favourable for the four in which HF replaces a borate's OH, and 6 (47%) off on average for the rest. Against the NBS tables (Wagman et al., J. Phys. Chem. Ref. Data 11, Suppl. 2, 1982), ωB97M-V in SMD hydrates a lone HF 14 kJ/mol (43%) too weakly, and a water 4 kJ/mol (16%) too strongly, which by itself makes the side with HF too high.", "smiles": "F + [SiH2]1[SiH]2[SiH2][SiH]3[SiH2][SiH]1[SiH2][SiH]([SiH2]2)[SiH2]3 >> F[SiH2][SiH]1[SiH2][SiH]2[SiH2][SiH2][SiH2][SiH]([SiH2]1)[SiH2]2", "free_energy_at_25_C_kJ_per_mol": {"ωB97M-V": -63.1, "PBE0-D3(BJ)": -41.7, "r²SCAN-D4": -58.3, "LC-ωPBE-D3(BJ)": -45.7, "CCSD(T)": -54.3, "ωB97M-V in C-PCM": -62.8}, "energy_without_thermal_terms_by_ωB97M-V_kJ_per_mol": -90.4}, "other_saddles_or_held_points": {"about": "These are the structures' own B3LYP-D4 energies, with no thermal terms, above the reactants' complex. None is on the paths above.", "list": [{"between": ["the reactants' complex", "the products' complex"], "is_a_saddle": true, "energy_kJ_per_mol": 100.7, "changing_bonds_ang": ["Si–Si 3.45", "Si–H 1.92", "O–H 1.53", "O–H 1.03", "O–H 1.19"]}]}, "starts_in_the_search": 8794, "doubts": ["Some of these results are doubtful; see the notes after them."], "series": ["A bond on an edge of a ten-atom cage cut from silicon and capped with H, as on a (100) face, in which what changes is the centre's groups", "Si–Si bonds of a centre with H in cages cut from silicon, in which what changes is the site", "MH₂–M′ in a ten-atom cage, as on a (100) face, in which what changes is the elements", "SiH₂–Si on an edge of a ten-atom cage cut from silicon and capped with H, as on a (100) face with each etchant"], "structures_ang": {"the separate cluster": ["Si 2.608 -0.470 -0.555", "Si 1.339 -1.629 1.045", "Si -0.480 -2.666 -0.016", "Si -1.821 -1.046 -1.058", "Si -0.543 0.114 -2.649", "Si 1.279 1.159 -1.601", "Si 0.479 2.664 0.014", "Si -0.793 1.516 1.619", "Si 0.545 -0.113 2.651", "Si -2.605 0.468 0.556", "H 3.126 -1.426 -1.574", "H 3.776 0.179 0.103", "H 2.189 -2.660 1.708", "H -1.287 -3.418 0.986", "H 0.016 -3.638 -1.030", "H -2.979 -1.706 -1.727", "H -0.052 -0.833 -3.688", "H -1.392 1.138 -3.322", "H 2.089 1.896 -2.615", "H -0.364 3.701 -0.643", "H 1.624 3.352 0.674", "H -1.299 2.478 2.642", "H -0.253 -0.840 3.678", "H 1.694 0.539 3.339", "H -3.433 -0.253 1.562", "H -3.466 1.494 -0.097"], "the reactants' complex": ["Si 2.222 -0.659 -1.452", "Si 1.963 -2.086 0.393", "Si 0.640 -1.008 2.005", "Si -1.457 -0.483 1.090", "Si -1.202 0.905 -0.784", "Si 0.127 -0.170 -2.392", "Si -0.924 -2.163 -3.050", "Si -1.210 -3.566 -1.189", "Si 0.897 -4.066 -0.283", "Si -2.516 -2.471 0.426", "F 1.238 4.576 -0.469", "O -1.189 4.853 0.900", "O 1.996 2.924 1.123", "O -0.110 3.129 2.760", "H 3.108 -1.288 -2.470", "H 2.869 0.607 -1.003", "H 3.300 -2.407 0.971", "H 0.459 -1.899 3.186", "H 1.323 0.231 2.468", "H -2.287 0.213 2.118", "H -0.574 2.192 -0.389", "H -2.542 1.207 -1.362", "H 0.305 0.720 -3.576", "H -0.098 -2.856 -4.078", "H -2.248 -1.854 -3.660", "H -1.887 -4.827 -1.611", "H 1.729 -4.766 -1.301", "H 0.743 -4.977 0.886", "H -3.860 -2.163 -0.138", "H -2.708 -3.361 1.605", "H 1.582 3.859 0.175", "H -0.390 4.886 0.334", "H -1.312 5.762 1.214", "H 2.078 2.046 0.718", "H 1.239 2.862 1.773", "H -0.689 2.363 2.897", "H -0.614 3.737 2.166"], "saddle 1": ["Si 0.427 2.872 2.733", "Si -0.149 0.783 3.636", "Si 1.290 -0.852 2.764", "Si 1.165 -0.984 0.418", "Si 1.707 1.155 -0.392", "Si 0.232 2.797 0.396", "Si -1.933 2.143 -0.216", "Si -2.343 -0.008 0.632", "Si -2.331 0.253 2.965", "Si -0.932 -1.836 -0.231", "F -0.028 -3.354 -0.992", "O -0.662 0.076 -3.590", "O 1.629 -3.233 -2.887", "O 1.681 -1.031 -3.877", "H -0.472 3.924 3.288", "H 1.821 3.237 3.115", "H -0.016 0.830 5.123", "H 0.953 -2.175 3.365", "H 2.696 -0.544 3.158", "H 2.288 -1.876 -0.006", "H 3.093 1.471 0.061", "H 1.731 1.168 -1.882", "H 0.601 4.125 -0.181", "H -1.998 2.148 -1.709", "H -2.913 3.170 0.249", "H -3.781 -0.287 0.283", "H -3.266 1.307 3.462", "H -2.732 -1.018 3.640", "H -1.610 -2.825 0.653", "H -1.478 -1.624 -1.607", "H 0.949 -3.289 -2.135", "H -0.634 0.973 -3.218", "H -1.120 -0.455 -2.913", "H 1.362 -3.881 -3.560", "H 1.644 -2.106 -3.383", "H 0.787 -0.565 -3.751", "H 2.343 -0.491 -3.411"], "intermediate 1": ["Si -2.434 -2.232 2.305", "Si -2.606 -1.107 0.254", "Si -0.722 -1.643 -1.033", "Si 1.273 -0.941 -0.009", "Si 1.372 -2.019 2.080", "Si -0.491 -1.536 3.421", "Si -0.574 0.789 3.707", "Si -0.519 1.793 1.585", "Si -2.571 1.211 0.602", "Si 1.517 1.390 0.232", "F 3.079 1.320 -0.808", "O 1.038 0.314 -4.270", "O 3.263 0.408 -3.214", "O -0.532 1.881 -3.009", "H -3.630 -1.944 3.149", "H -2.402 -3.706 2.076", "H -3.844 -1.548 -0.456", "H -0.647 -3.123 -1.219", "H -0.859 -1.046 -2.390", "H 2.377 -1.537 -0.824", "H 1.462 -3.492 1.857", "H 2.615 -1.616 2.800", "H -0.376 -2.260 4.723", "H -1.777 1.140 4.522", "H 0.613 1.199 4.517", "H -0.641 3.268 1.860", "H -2.722 1.865 -0.734", "H -3.768 1.612 1.400", "H 0.987 2.342 -0.796", "H 2.368 1.928 1.332", "H -1.343 1.434 -2.716", "H 2.021 0.378 -3.813", "H 3.856 1.003 -3.700", "H -0.073 2.131 -2.184", "H 3.201 0.776 -2.286", "H 1.104 0.627 -5.190", "H 0.386 0.941 -3.770"], "held point 1": ["Si 1.467 2.819 1.882", "Si 0.057 2.492 0.035", "Si 1.091 0.960 -1.416", "Si 1.814 -1.050 -0.438", "Si 3.044 -0.561 1.505", "Si 1.773 0.759 2.965", "Si -0.286 -0.312 3.327", "Si -1.429 -0.669 1.297", "Si -1.945 1.585 0.856", "Si 0.304 -2.761 0.100", "F 1.249 -4.088 -0.377", "O -2.260 -1.066 -2.085", "O -0.606 -2.149 -3.677", "O -2.674 1.265 -2.994", "H 2.786 3.379 1.469", "H 0.844 3.807 2.810", "H -0.115 3.784 -0.698", "H 0.210 0.672 -2.583", "H 2.324 1.596 -1.972", "H 2.798 -1.632 -1.408", "H 4.300 0.152 1.129", "H 3.448 -1.837 2.164", "H 2.531 0.971 4.236", "H -1.034 0.489 4.347", "H 0.032 -1.608 4.003", "H -2.738 -1.197 1.853", "H -2.399 2.435 2.002", "H -3.001 1.754 -0.189", "H 0.143 -3.109 1.529", "H -0.882 -3.022 -0.742", "H -3.025 1.837 -2.291", "H -1.872 -1.031 -1.173", "H -0.378 -3.054 -3.408", "H -1.825 1.669 -3.242", "H 0.237 -1.667 -3.684", "H -1.567 -1.518 -2.714", "H -2.417 -0.094 -2.421"], "intermediate 2": ["Si -0.973 3.257 1.561", "Si 0.146 1.287 2.170", "Si 1.797 0.816 0.566", "Si 1.091 0.868 -1.675", "Si -0.173 2.811 -2.066", "Si -1.952 2.937 -0.547", "Si -3.146 0.915 -0.612", "Si -1.754 -0.927 -0.132", "Si -1.433 -0.447 2.151", "Si -0.104 -0.918 -2.613", "F 0.616 -0.926 -4.149", "O 3.050 -2.746 -1.113", "O 0.951 -3.071 0.275", "O 1.655 -2.854 2.704", "H -2.017 3.564 2.582", "H -0.043 4.422 1.523", "H 0.820 1.480 3.490", "H 2.873 1.846 0.669", "H 2.440 -0.494 0.863", "H 2.341 1.020 -2.488", "H -0.676 2.791 -3.470", "H 0.700 4.013 -1.932", "H -2.815 4.111 -0.881", "H -3.720 0.812 -1.990", "H -4.327 1.069 0.294", "H -2.813 -2.012 -0.085", "H -0.857 -1.597 2.917", "H -2.620 -0.013 2.953", "H 0.183 -2.314 -2.224", "H -1.503 -0.665 -3.024", "H 0.965 -2.380 3.200", "H 3.421 -1.856 -0.990", "H 1.796 -2.911 -0.307", "H 1.212 -2.969 1.275", "H 0.277 -2.378 0.045", "H 2.874 -2.817 -2.066", "H 1.717 -3.726 3.128"], "saddle 2": ["Si 3.397 -1.919 -1.202", "Si 3.296 0.422 -1.108", "Si 1.731 1.237 -2.664", "Si -0.308 0.072 -2.807", "Si -0.093 -2.251 -2.517", "Si 1.286 -2.815 -0.707", "Si 0.447 -1.891 1.281", "Si 0.355 0.462 1.338", "Si 2.613 1.053 1.045", "Si -1.967 0.874 -1.347", "F -3.329 1.020 -2.277", "O -1.871 1.402 3.250", "O -3.281 -0.830 3.098", "O -3.150 3.246 1.860", "H 3.838 -2.378 -2.551", "H 4.412 -2.403 -0.221", "H 4.629 0.984 -1.492", "H 1.431 2.667 -2.363", "H 2.344 1.203 -4.024", "H -0.851 0.297 -4.183", "H -1.456 -2.833 -2.351", "H 0.481 -2.828 -3.767", "H 1.382 -4.306 -0.652", "H -0.917 -2.472 1.494", "H 1.278 -2.411 2.410", "H -0.068 0.709 -0.102", "H 3.507 0.407 2.053", "H 2.832 2.525 1.185", "H -1.763 2.244 -0.817", "H -2.378 -0.065 -0.279", "H -2.729 -1.472 2.620", "H -2.448 0.575 3.242", "H -0.961 1.114 2.577", "H -3.473 -1.255 3.950", "H -2.695 3.375 1.011", "H -2.370 2.117 2.742", "H -3.151 4.123 2.277"], "the products' complex": ["Si 2.935 -2.340 -0.229", "Si 1.125 -1.798 -1.619", "Si 0.934 0.528 -1.915", "Si 1.223 1.879 -0.008", "Si 2.815 1.007 1.485", "Si 2.638 -1.302 1.855", "Si 0.633 -2.021 2.848", "Si -1.247 -1.977 1.442", "Si -0.780 -2.810 -0.699", "Si -0.741 2.355 1.181", "F -0.499 1.577 2.637", "O -3.709 0.076 -1.154", "O -1.190 3.602 -0.981", "O -2.887 2.246 -2.636", "H 3.013 -3.820 -0.077", "H 4.215 -1.875 -0.834", "H 1.348 -2.388 -2.973", "H 2.004 0.913 -2.881", "H -0.370 0.835 -2.563", "H 1.769 3.178 -0.496", "H 4.178 1.239 0.925", "H 2.740 1.748 2.776", "H 3.749 -1.708 2.766", "H 0.842 -3.441 3.254", "H 0.361 -1.241 4.087", "H -2.340 -2.771 2.071", "H -1.963 -2.596 -1.581", "H -0.534 -4.277 -0.618", "H -0.870 3.762 1.621", "H -2.010 1.757 0.728", "H -3.170 1.435 -2.148", "H -3.218 0.134 -0.319", "H -1.819 3.118 -1.576", "H -1.741 -0.585 1.285", "H -1.641 4.431 -0.763", "H -3.453 -0.783 -1.527", "H -2.341 1.917 -3.366"]}, "notes_on_the_results": {"doubts": ["The highest point of the climb is held point 1, and no saddle, so the barrier is only a rough one."]}, "run_times": ["search by a learned potential (OrbMol-v2) plus a model of solvation (37 atoms): 775 s on 32 vCPUs (AMD EPYC).", "convergence of saddles, with the descents to their ends, by B3LYP-D4 in C-PCM water, in PySCF, 6 runs (37 atoms): 1,205 to 2,670 s each on 16 vCPUs (AMD EPYC, Intel Xeon).", "relaxation of the lowest candidates by B3LYP-D4 in C-PCM water, in PySCF, 7 runs (26 to 37 atoms): 52 to 1,416 s each on 16 vCPUs (AMD EPYC).", "vibrations by B3LYP-D4 in C-PCM water, in PySCF, 18 runs (26 to 37 atoms): 543 to 1,513 s each on 32 vCPUs (AMD EPYC, Intel Xeon).", "def2-TZVPD single points in PySCF, in four functionals in SMD water, and in ωB97M-V also in C-PCM and a vacuum, 13 runs (28 to 37 atoms): 674 to 2,075 s each on 8 vCPUs (AMD EPYC, Intel Xeon).", "search by a learned potential (OrbMol-v2) plus a model of solvation, 5 runs (11 to 37 atoms): 37 to 929 s each on 16 vCPUs (AMD EPYC).", "relaxed scan of a bond by B3LYP-D4 in C-PCM water, in PySCF (37 atoms): 1,313 s on 16 vCPUs (AMD EPYC).", "relaxation of the lowest candidates by B3LYP-D4 in C-PCM water, in PySCF, 6 runs (2 to 11 atoms): 12 to 117 s each on 4 vCPUs (AMD EPYC, Intel Xeon).", "vibrations by B3LYP-D4 in C-PCM water, in PySCF, 3 runs (2 to 11 atoms): 7 to 113 s each on 4 vCPUs (AMD EPYC, Intel Xeon).", "def2-TZVPD single points in PySCF, in four functionals in SMD water, and in ωB97M-V also in C-PCM and a vacuum, 4 runs (2 to 26 atoms): 11 to 874 s each on 4 vCPUs (AMD EPYC, Intel Xeon).", "search by a learned potential (OrbMol-v2) plus a model of solvation (2 atoms): 11 s on 4 vCPUs (AMD EPYC)."]}